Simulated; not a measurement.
{"series": "The residual resistivity of NbSi2 (C40) with Si on sites of Nb", "what_changes": "their number", "about": "These values are gathered from the members' own records, and the series may have further members that aren't given here. A pair of members is compared in the methods that have both. The methods disagree on it if two put it in opposite orders, each by more than any stated margin, and it's otherwise too close to tell if one is within that margin. Signs are counted likewise. A percentage is null where the mean size is within the margin. Agreement between methods doesn't show that they're right.", "quantities": [{"quantity": "the residual resistivity, in µΩ·cm", "methods_and_checks": ["The Kubo–Greenwood formula on plane-wave DFT in VASP, with our own extrapolation from an added scattering rate η to none, in three random supercells of about 200 sites, with their atoms at rest after relaxations by a learned potential and then PBEsol. The cells' scatter leaves a value unsure by several per cent or more, in all the methods alike, so close members' order is unsure. We didn't calculate whether a crystal would hold so much disorder. We compared about 680 of our results with about 3 defects for each 100 sites, in PBEsol, with the dilute limit by another method and program, which they needn't match exactly. In hosts with ample carriers, about 530 defects with no spin gave a median of 0.99 times that limit, with four fifths between 0.78 and 1.22 times, and all between 0.3 and 2.5. Another 70 weak scatterers, whose limit is under 5 µΩ·cm, gave 0.8 to 2.3 times, and 34 that were run with spin 0.2 to 1.9. In semimetals and other hosts with few carriers, 46 gave 0.1 to 3.3 times. That leaves out the cases that we call unresolved and ten whose guests lay in another place, and no larger amount was compared. The functionals share these errors, so their spread is no bound on them. This method narrowly passed its lab check on crystals. r²SCAN (or PBEsol, for three with moments) was off by a factor of 1.32 on average, where our limit for passing is 1.35, against the measured residual resistivities of 21 crystals with 2 to 26% of vacancies or solutes. It gave 0.6 to 1.3 times the measured value, but 3.5 times for one nitride whose perfect crystal is unstable. It put in the right order all ten pairs that differ only in amount, and whose measured values differ by over 20%. None had interstitials or exchanged atoms, and none was of NiAl, TiN, Ru, Mo, Rh or Ir."], "members": [{"member": "3.2 for each 100 of all its sites, which is 10% of its Nb sites", "note": "In the relaxation up to 6 of a cell's atoms on sites moved by over 0.6 Å, so many of its defects may have changed their form, and the name says only how they began.", "r²SCAN": 173.0, "PBEsol": 164.0, "LDA": 165.0}, {"member": "5.8 for each 100 of all its sites, which is 17% of its Nb sites", "note": "In the relaxation up to 15 of a cell's atoms on sites moved by over 0.6 Å, so many of its defects may have changed their form, and the name says only how they began.", "r²SCAN": 196.0, "PBEsol": 188.0, "LDA": 188.0}, {"member": "12.2 for each 100 of all its sites, which is 37% of its Nb sites", "note": "In the relaxation up to 23% of a cell's atoms on sites moved by over 0.6 Å, so the lattice has partly rebuilt itself, and the name says only how it began.", "r²SCAN": 190.0, "PBEsol": 180.0, "LDA": 181.0}], "agreement": {"margin": 2.0, "all methods": {"on_each_member's_sign": {"agree": 3, "disagree": 0}, "on_each_pair's_order": {"agree": 3, "disagree": 0}}, "PBEsol against r²SCAN": {"on_each_member's_sign": {"agree": 3, "disagree": 0}, "on_each_pair's_order": {"agree": 3, "disagree": 0}, "mean_difference": -9.0, "mean_absolute_difference_as_percent_of_the_mean_size": 4.8, "mean_absolute_difference_in_changes_between_members_as_percent_of_their_mean_size": 8.7}, "LDA against r²SCAN": {"on_each_member's_sign": {"agree": 3, "disagree": 0}, "on_each_pair's_order": {"agree": 3, "disagree": 0}, "mean_difference": -8.33, "mean_absolute_difference_as_percent_of_the_mean_size": 4.5, "mean_absolute_difference_in_changes_between_members_as_percent_of_their_mean_size": 4.3}}}]}